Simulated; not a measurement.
{"fragment": "AlI3", "formula": "AlI3", "covered_by": "Al*, 19 in the cell, or 16.4 a nm²", "face": "Al₃Sc(111)", "about": "Part of a network of reactions for the thermal atomic layer deposition of Al3Sc on itself. The slab was cut from the crystal at rev-vdW-DF2's lattice (a = 4.094 Å), and is 7.3 Å thick, with its lowest 50% of atoms held and Al and Sc outermost. In rev-vdW-DF2 it had the lowest surface energy of 9 endings of 5 low-index faces that aren't polar, each in its smallest cell, at chemical potentials midway between those of the film's equilibria with its two neighbouring solids. In rev-vdW-DF2's tests of this slab with Cl, CO and an adatom, a finer k-mesh than the energies' moved an energy of adsorption by up to 0.03 eV (2.3%), a wider cell (where the site was the same) by 0.04 eV (2.8%), and more held layers by 0.11 eV (7.6%), where the percentages are of those energies' mean size.", "method": "Plane-wave PAW DFT in our DFT code. rev-vdW-DF2 made the structures and vibrations, from starts that learned potentials proposed, and r²SCAN+rVV10, optB88-vdW and RPBE are single points on those structures. optB88-vdW is close kin to rev-vdW-DF2, so their agreement shows little. RPBE has no dispersion, so it binds large fragments too weakly, to the slab and to each other. A star marks what is adsorbed. Energies are electronic, with no zero-point energy unless they say so. PET-MAD ran with D3 dispersion. The slab is Al48Sc16, with its lowest 32 atoms held, in a cell of 1.16 nm² by 27.5 Å, with a dipole correction. Its k-mesh is 2×2 shifted for structures and 3×3 shifted for energies, which are extrapolated from a Gaussian smearing of 0.2 eV. Each energy had a search for lower electronic states. rev-vdW-DF2's also tested for a magnet, and the other methods have spin only where it found one. In a bond or a structure the slab's atoms are marked (s) and the layer's (l), and z is from the slab's highest atom under the layer alone. Atoms count as bonded within 1.22 times the sum of their covalent radii plus 0.1 Å, and hollows of different stacking aren't told apart. Wavenumbers are with the slab held still, so by the reduced mass the stretch of a bond to one of its atoms is too low, by up to about half where that atom is much the lighter. The layer is held still too, so the stretch of a heavy atom's bond to one of its light atoms can be several times too low. The layer serves as the surface. Its atoms stay near their places in the lowest arrangement found in which all touch the slab, and none of the slab's moves by over about 1.8 Å. Each energy is taken against that layer alone. Whatever the equation names is added to the whole layer. Whether such a layer would form, or last at a process's temperature, isn't tested here.", "the_layer_alone_in_rev-vdW-DF2": {"copies_by_their_bonds": {"Al to 2 Al and 1 Sc": 5, "Al to 1 Al": 5, "Al to 1 Al and 1 Sc": 4, "Al to 1 Sc": 2, "Al to 3 Al": 2, "Al to 2 Al": 1}, "contacts_of_bonding_length_between_copies": {"Al–Al": 57}}, "known_errors": ["Against 9 binding energies of H, O and small molecules on Ru, Rh and Ir, derived from measurements, the mean absolute error was 0.33 eV (29% of the mean size) in rev-vdW-DF2, 0.49 (43%) in r²SCAN+rVV10, 0.33 (29%) in optB88-vdW and 0.29 (25%) in RPBE. In rev-vdW-DF2, all of them were too strong. RPBE's error is mostly that of NH₃ and two alkanes, which it binds too weakly or not at all. In rev-vdW-DF2, 7 differences between them of over 0.2 eV (0.61 on average) were 25% off, and 100% had the right sign. So rev-vdW-DF2 missed our pass mark (0.2 eV and 25%, with differences under 50% off and 85% right in sign). Trends between faces are barely tested. No measured case had a halogen, a precursor or a large ligand, or was on Mo or a compound.", "In all 26 whole reactions that were checked against tabulated enthalpies (of metal halides, carbonyls and RuO₄), all four methods put the way from the gaseous precursor to the film too far uphill, by a mean 1.6 to 1.9 eV a molecule (47% to 57% of the mean size). Their spread doesn't show this error, and how it's shared among the steps is unknown.", "That check is of clean faces. Among spectators only two values were checked, water's binding among O on Ru and CO's barrier to burning among O on Rh (with 0.44 of a layer, against the measured 0.5), and the mean absolute error was 0.18 eV (20% of the mean size) in rev-vdW-DF2, 0.33 (37%) in r²SCAN+rVV10, 0.18 (21%) in optB88-vdW and 0.27 (30%) in RPBE. These are too few for a pass.", "A lower arrangement may exist. A fragment that is no step's reactant has seldom had such a start.", "Of 161 random states and tops on covered faces, a search twice as long from another seed found one lower by over 0.1 eV for 29 (18%), by 1.12 eV at most, and only a higher one for 25. It found one for 1 of the 2 that had none.", "In 14 random cases with no spin in the narrower cells, VASP's r²SCAN+rVV10 gave the saddles' heights over their two ends within 0.008 eV of this program's on average (1.0% of their mean size), and 0.04 eV at worst."], "search": "The learned potential PET-MAD relaxed 112 starts, and then 64 changes to the lowest. The starts brought the free molecule down onto the layer, and as that could bond its centre to the surface, 48 more were docked. Another learned potential relaxed the lowest again, with more starts. DFT relaxed 5 of the proposed structures.", "reaction": "AlI3(g) → AlI3*", "its_energy_eV": {"covered": {"rev-vdW-DF2": -2.36, "r²SCAN+rVV10": -2.25, "optB88-vdW": -2.37, "RPBE": -1.36, "range": "1.01 eV, 48% of their mean size (0.12 eV without RPBE)", "signs": "agree"}, "clean": {"rev-vdW-DF2": -2.52, "r²SCAN+rVV10": -2.53, "optB88-vdW": -2.54, "RPBE": -1.27}}, "rise_from_the_clean_face_eV": {"rev-vdW-DF2": 0.17, "r²SCAN+rVV10": 0.28, "optB88-vdW": 0.17, "RPBE": -0.09, "range": "0.37 eV, 208% of their mean size (0.11 eV without RPBE)", "signs": "differ, but only by RPBE's"}, "in_rev-vdW-DF2": {"bonded": "Al to 3 Al; I to 1 Al (×3)", "bonded_on_the_clean_face": "Al to 2 Al and 1 Sc; I to 1 Sc (×3)", "bonds_to_the_slab_Å": {"Al1–Al(l)": [2.78, 2.82, 2.86], "I2–Al(l)": [2.74], "I3–Al(l)": [2.76], "I4–Al(l)": [2.77]}, "own_bonds_Å": {"Al1–I2": 2.79, "Al1–I3": 2.79, "Al1–I4": 2.79}, "bader_charge_e": -1.17, "bader_charges_e": {"Al1": 0.95, "I2": -0.71, "I3": -0.71, "I4": -0.71}, "work_function_eV": {"the_layer_alone": 4.22, "with_it": 4.52}, "structure_Å": "Al1 0.00 0.00 4.53; I2 0.62 2.34 5.92; I3 1.68 -1.78 5.87; I4 -2.40 -0.57 5.83; Al(l) -0.92 1.21 2.16; Al(l) -0.52 -1.38 2.17; Al(l) 1.60 0.29 2.17; Al(l) 1.13 2.83 3.27; Al(l) 1.89 -2.29 3.17; Al(l) -2.99 -0.31 3.13"}, "doubts": ["Some of these results are doubtful; see the notes after them."], "notes_on_the_results": {"doubts": ["AlI3* moves distant atoms of the slab or the layer by up to 0.92 Å, so its energy may include a change of the face itself.", "In rev-vdW-DF2 1 of 5 starts of AlI3* didn't stay as they were. The lowest of those moved an atom of the surface by 2.5 Å, 0.46 eV below the given state, which may be short-lived."]}, "run_times": ["a search for a fragment's layers with the learned potential PET-MAD (84 atoms): 1,716 s on 16 vCPUs (AMD EPYC).", "anneals by molecular dynamics, and relaxations with a learned potential, and not DFT (83 atoms): 96 s on one shared H100.", "relaxations with a learned potential, and not DFT, 2 runs (83 to 87 atoms): 1 to 25 s each on one shared H100.", "rev-vdW-DF2 relaxation of a slab in our DFT code, 10 runs (83 to 87 atoms): 60 to 257 s each on 16 vCPUs (AMD EPYC, Intel Xeon).", "rev-vdW-DF2 single point on a slab in our DFT code, with a search for lower electronic states, 6 runs (83 to 87 atoms): 14 to 574 s each on 16 vCPUs (AMD EPYC, Intel Xeon).", "a search for a fragment's poses with the learned potential PET-MAD (87 atoms): 1,620 s on 16 vCPUs (Intel Xeon).", "r²SCAN+rVV10 single point on a slab in our DFT code, with a search for lower electronic states, 3 runs (83 to 87 atoms): 74 to 122 s each on 16 vCPUs (AMD EPYC, Intel Xeon).", "optB88-vdW single point on a slab in our DFT code, with a search for lower electronic states, 3 runs (83 to 87 atoms): 35 to 79 s each on 16 vCPUs (AMD EPYC, Intel Xeon).", "RPBE single point on a slab in our DFT code, with a search for lower electronic states, 3 runs (83 to 87 atoms): 32 to 61 s each on 16 vCPUs (AMD EPYC, Intel Xeon).", "rev-vdW-DF2 force constants of an adsorbate by finite differences in our DFT code (87 atoms): 485 s on 16 vCPUs (AMD EPYC)."]}